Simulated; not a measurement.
{"formula": "Ca7Al10", "space_group": "R-3m", "property": "relaxed structure and formation energy", "method": {"name": "r²SCAN", "program": "dft", "known_error": "On alloys and other crystals with few anions or none in our tests, it missed measured formation enthalpies by 0.05 eV per atom and volumes by 1.5% on average. Its competing phases and elements may have used any of our builds. Put on one zero, their energies agreed within 0.13 meV per atom in nine of ten, but about one magnetic run in fifty ended in another state."}, "notes": ["A learned potential took the relaxation's first steps, and DFT finished it. No distortion of lower symmetry was looked for, except any that an order of spins or orbitals brings, so the crystal may be unstable against one.", "The hull is built from a list of measured and predicted phases of these elements, in the same method. Most of those were relaxed by a learned potential and then loosely by DFT, which in a few left the potential's cell as it was.", "The states at the Fermi level are averaged over about 0.1 eV.", "A label such as Ca1 counts that element's sites, in the structure's order.", "The formation energy is relative to fcc Ca and fcc Al.", "Our list of phases has no other structure of this formula, so none was compared."], "structure": {"cell": {"a": 5.592, "c": 45.931}, "sites": [["Ca", "3a", 0, 0, 0], ["Ca", "6c", 0, 0, 0.142], ["Ca", "6c", 0, 0, 0.3716], ["Ca", "6c", 0, 0, 0.4475], ["Al", "6c", 0, 0, 0.2101], ["Al", "6c", 0, 0, 0.3043], ["Al", "18h", 0.1632, 0.8368, 0.9241]], "relaxed_in": "r²SCAN", "before_relaxation": {"source": "a guess, made by putting other elements into another crystal's structure, and relaxing or resizing it with learned potentials", "space_group": "R-3m", "cell": {"a": 5.605, "c": 45.841}, "sites": [["Ca", "3a", 0, 0, 0], ["Ca", "6c", 0, 0, 0.1422], ["Ca", "6c", 0, 0, 0.3714], ["Ca", "6c", 0, 0, 0.4484], ["Al", "6c", 0, 0, 0.2096], ["Al", "6c", 0, 0, 0.3044], ["Al", "18h", 0.1634, 0.8366, 0.9239]]}}, "values": {"formation_energy_eV_per_atom": -0.321, "energy_above_hull_meV_per_atom": 8, "cohesive_energy_eV_per_atom": 3.29, "band_gap_eV": 0.0, "states_at_fermi_level_per_eV_per_atom": 0.31, "unenhanced_sommerfeld_coefficient_mJ_per_K2_per_mol_of_atoms": 0.72, "density_g_per_cm3": 2.2, "volume_Å3_per_atom": 24.39, "magnetic_order": "none", "dimensions_of_bonding": 3, "is_polar": false, "nearest_neighbours_Å": {"Al–Al": 2.71, "Ca–Al": 3.09}, "neighbours": {"Ca1": "12 Al (6 at 3.49 and 6 at 3.83 Å) and 6 Ca at 3.68 Å", "Ca2": "7 Al (1 at 3.13, 3 at 3.34 and 3 at 3.42 Å) and 6 Ca (3 at 3.47 and 3 at 3.94 Å)", "Ca3": "10 Al (1 at 3.09, 3 at 3.26 and 6 at 3.29 Å) and 4 Ca (1 at 3.49 and 3 at 3.68 Å)", "Ca4": "9 Al (3 at 3.26 and 6 at 3.30 Å) and 4 Ca (3 at 3.47 and 1 at 3.49 Å)", "Al1 and Al2": "3 Al at 2.71 to 2.73 Å and 7 Ca at 3.09 to 3.49 Å", "Al3": "6 Al at 2.71 to 2.85 Å and 6 Ca at 3.29 to 3.83 Å [icosahedron]"}, "lowest_mixture_of_other_formulas": [{"formula": "Ca4Al5", "space_group": "P6_3/mmc", "share_of_atoms": 0.706, "formation_energy_eV_per_atom": -0.315, "structure_is_by_analogy": true}, {"formula": "CaAl2", "space_group": "Fd-3m", "share_of_atoms": 0.294, "formation_energy_eV_per_atom": -0.363, "structure_is_from": "the Materials Project"}], "energy_above_that_mixture_meV_per_atom": 8}, "notes_on_the_results": {"notes": ["The relaxed crystal is itself among the listed phases, one built by analogy with a form of Ba₇Al₁₀.", "No moments survive from a start with parallel spins."]}, "run_times": {"relaxation_and_ground_state": ["The learned potential PET-MAD, first guess at the structure, which DFT may not use (17 atoms): 9 s on 4 vCPUs (AMD EPYC).", "r²SCAN single point, 2 runs (17 atoms): 5 s (100 k-points, light settings) and 10 s (25 k-points, spin-polarised) on 4 vCPUs (AMD EPYC).", "r²SCAN single point, 2 runs (17 atoms): 8 s (100 k-points, spin-polarised, light settings) and 9 s (338 k-points) on 16 vCPUs (AMD EPYC).", "r²SCAN relaxation (17 atoms, 98 k-points, 5 steps): 10 s on 16 vCPUs (AMD EPYC).", "r²SCAN single point with band energies (17 atoms, 98 k-points, bands at 88 k-points): 14 s on 16 vCPUs (AMD EPYC).", "Together these used 13 vCPU-minutes."]}}